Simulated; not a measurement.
{"formula": "Mn(BF4)2", "space_group": "Pnma", "property": "lattice thermal conductivity", "of": {"temperature_K": 600}, "method": {"name": "the phonons' Boltzmann equation by relaxation times, with three-phonon and isotope scattering but none by spins, and wave-like tunnelling between branches, on forces from r²SCAN+U", "program": "The DFT code and phono3py 4.13, with our own scripts for the force constants", "known_error": "In our tests near 300 K, some in PBEsol, crystals that were too anharmonic for this method or had imaginary modes came out at 0.3 to 4 times the measured value."}, "notes": ["The forces are those of the antiferromagnetic state that was calculated, at 0 K. Heat that the spins carry is left out, and so is their scattering of phonons. That scattering would lower the lattice's part, above all where the spins are disordered. In our test at 300 K, MnF₂, MnO and MnTe, and NiO and Fe₂O₃ with a U, came out at 0.7 to 1.4 times their measured conductivities, but Cr₂O₃ at 3.4 times.", "An element's sites are numbered in the order in which the structure lists them.", "Wavevectors q are in the reciprocal axes of the conventional cell.", "The remaining notes are on the crystal's structure and ground state.", "In our tests on five chlorides and bromides, the gap in r²SCAN with a U was up to 1.5 eV too narrow. We have tested no fluoride, whose gap may be several eV too narrow.", "r²SCAN+U can choose the wrong magnetic order, or give one to a crystal that really has none."], "caution": "Some of these results are doubtful; see the notes after them.", "structure": {"cell": {"a": 8.531, "b": 5.458, "c": 10.835}, "sites": [["Mn", "4c", 0.2464, 0.25, 0.1078], ["B", "4c", 0.1495, 0.25, 0.4097], ["B", "4c", 0.5002, 0.25, 0.6563], ["F", "4c", 0.0648, 0.25, 0.9634], ["F", "4c", 0.1118, 0.25, 0.7542], ["F", "4c", 0.2616, 0.25, 0.3154], ["F", "4c", 0.4977, 0.25, 0.1407], ["F", "8d", 0.0971, 0.5409, 0.1672], ["F", "8d", 0.1682, 0.0398, 0.4824]], "relaxed_in": "r²SCAN+U (U = 1.7 eV on Mn)", "starting_structure": "a measured one from the Crystallography Open Database"}, "values": {"conductivity_W_per_m_K": null}, "ground_state": {"method": "r²SCAN+U", "program": "dft", "energy_above_hull_meV_per_atom": 0, "magnetic_order": "antiferromagnetic", "kind_of_order_is_decided_in_this_method": false}, "notes_on_the_results": {"notes": ["The conductivity isn't settled, since the fitted force constants give imaginary phonons, among them one of 10i cm⁻¹ at q = (0, 0, 1/4) (in the Brillouin zone of Pnma), with 83% of its kinetic energy on F (48% on F6 and 14% on F5) and 12% on Mn, so the crystal may be unstable at 0 K in this method, though the error from the fit or the k-points can be as large in a soft mode.", "With the imaginary modes simply left out, phono3py gives 0.94 W/(m K) at 600 K, as a mean over directions, with principal values from 0.83 to 1.0. That is by relaxation times and tunnelling, and without four-phonon scattering. It may be far off, and counts as no value. In our test in DFT, five real crystals with modes of up to 110i cm⁻¹ came out at 0.3 to 1.9 times their measured conductivities.", "Its harmonic spectrum, by frozen waves, leaves it unsettled whether any mode is imaginary. The lowest came out at 13i cm⁻¹ at q = (0, 0, 1/3).", "The remaining notes are on the crystal's structure and ground state.", "The magnetic order is undecided, since the lowest states are too close to rank with confidence.", "The gap depends on the order: in r²SCAN+U and on the same k-points, another state, with a net moment of 2.5 μB per formula unit, has a gap that is 0.05 eV narrower."]}, "run_times": {"this_property": ["Drawing of randomly displaced supercells: 3 s on 4 vCPUs (Intel Xeon).", "r²SCAN+U single point, 40 runs (spin-polarised): from 14 s (132 atoms, 2 k-points) to 94 s (220 atoms, 4 k-points) on 16 vCPUs (AMD EPYC), summing to 29 min.", "PBEsol+U single point (44 atoms, 24 k-points, spin-polarised): 63 s on 4 vCPUs (AMD EPYC).", "PBEsol+U single point (44 atoms, 90 k-points, spin-polarised): 46 s on 16 vCPUs (AMD EPYC).", "PBEsol+U relaxation (44 atoms, 24 k-points, spin-polarised, 6 steps): 38 s on 16 vCPUs (AMD EPYC).", "PBEsol+U single point with band energies, 2 runs (44 atoms, 90 k-points, spin-polarised): 51 s (bands at 11 k-points) and 89 s (bands at 59 k-points) on 16 vCPUs (AMD EPYC).", "PBEsol+U DFPT permittivity and Born charges with their ground state (44 atoms, 24 k-points, spin-polarised): 6.9 min on 16 vCPUs (AMD EPYC).", "phono3py, harmonic phonons, after a fit of force constants to given forces (44 atoms, 105 q-points): 4.7 min on 16 vCPUs (AMD EPYC).", "phono3py, phonon Boltzmann transport by relaxation times with three-phonon scattering, after a fit of force constants to given forces (44 atoms, 105 q-points): 7.4 min on 16 vCPUs (AMD EPYC).", "Together these used 14 vCPU-hours."]}}